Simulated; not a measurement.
{"formula": "Y2Rh3Sb", "space_group": "P6_3/mmc", "property": "plasma frequency and Fermi velocity", "method": {"name": "r²SCAN", "program": "The DFT code and BoltzTraP2 26.3.1", "known_error": "In our tests on 28 metals, its plasma frequencies missed the measured ones by 13% in the median and were mostly too high, most of all in the magnets Fe and FeSn, at 1.7 and 2.6 times the measured."}, "notes": ["BoltzTraP2 interpolated the bands from 3536 irreducible k-points. The sums over the Fermi surface are at 300 K, without spin–orbit coupling. The plasma frequency is Drude's, unscreened. All electrons are taken to have one mean free path λ, which isn't calculated. Correlations that make electrons heavier are left out."], "structure": {"cell": {"a": 5.602, "c": 8.326}, "sites": [["Y", "4f", "1/3", "2/3", 0.0625], ["Rh", "6h", 0.8269, 0.6538, 0.25], ["Sb", "2a", 0, 0, 0]], "relaxed_in": "r²SCAN", "starting_structure": "a calculated one from the Alexandria database"}, "values": {"plasma_frequency_eV": 2.57, "rms_fermi_velocity_1e5_m_per_s": 3.24, "resistivity_times_mean_free_path_1e-16_ohm_m2": 25.9, "lowest_plasma_frequency_eV": 1.99, "highest_plasma_frequency_eV": 3.45, "resistivity_times_mean_free_path_along_best_axis_1e-16_ohm_m2": 14.9, "resistivity_times_mean_free_path_along_worst_axis_1e-16_ohm_m2": 41.0}, "ground_state": {"method": "r²SCAN", "program": "dft", "energy_above_hull_meV_per_atom": 36, "magnetic_order": "none"}, "notes_on_the_results": {"notes": ["The plasma frequency is 1.99 eV in the ab plane and 3.45 along c, with a root mean square of 2.57. On their own k-mesh, these sums have 0.46 states per eV and atom at the Fermi level.", "The resistivity times λ is 41.0 × 10⁻¹⁶ Ω m² in the ab plane and 14.9 along c, with a harmonic mean of 25.9."]}, "run_times": {"this_property": ["r²SCAN single point with band energies (12 atoms, 245 k-points, bands at 48 k-points): 18 s on 4 vCPUs (AMD EPYC).", "r²SCAN single point with band energies, 14 runs (12 atoms, 245 k-points): from 10 s (bands at 95 k-points) to 39 s (bands at 884 k-points) on 16 vCPUs (AMD EPYC), summing to 5.0 min.", "BoltzTraP2, band interpolation and Boltzmann transport, 5 runs (12 atoms, 8 bands): from 3 s (95 irreducible k-points) to 14 s (1,296 irreducible k-points) on 4 vCPUs (AMD EPYC), summing to 30 s.", "BoltzTraP2, band interpolation and Boltzmann transport (12 atoms, 8 bands, 3,536 irreducible k-points): 1.8 min on 32 vCPUs (AMD EPYC).", "Together these used 2.3 vCPU-hours."]}}